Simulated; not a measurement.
{"formula": "AgHgInBr4", "space_group": "C2/m", "property": "electric field gradients and quadrupole couplings", "method": {"name": "r²SCAN+rVV10", "program": "dft", "known_error": "These runs use's own PAW data, which differ from the ground state's."}, "notes": ["The gradients are for atoms at rest. Vzz is the tensor's principal value of largest size. A coupling is the size of eQVzz/h, for the isotope's tabulated quadrupole moment Q (Stone, IAEA, INDC(NDS)-0833, 2021). A site's number counts its element's sites in the structure's order.", "Spin–orbit coupling is left out, which can move the gradients at and beside Hg and In. In our tests it moved some heavy elements' by next to nothing, and Bi's in Bi₂Se₃ by over half.", "We haven't compared a gradient at Hg with measurement, so the known error doesn't cover it.", "The remaining notes are on the crystal's structure and ground state.", "r²SCAN+rVV10 puts Cu's and Ag's filled d levels too high, so such a compound's gap is typically 1 to 2 eV too narrow, and can close."], "caution": "The crystal's structure or ground state is in some doubt; see the notes after the results.", "values": {"sites": {"Ag": {"Vzz_1e21_V_per_m2": -3.44, "asymmetry": 0.57}, "Hg": {"Vzz_1e21_V_per_m2": -11.7, "asymmetry": 0.46, "Vzz_axis": "along c", "isotope": "201Hg", "quadrupole_coupling_size_MHz": 109, "highest_NQR_line_MHz": 56.5}, "In": {"Vzz_1e21_V_per_m2": 5.98, "asymmetry": 0.37, "isotope": "115In", "quadrupole_coupling_size_MHz": 112, "highest_NQR_line_MHz": 18.4}, "Br1": {"Vzz_1e21_V_per_m2": 40.8, "asymmetry": 0.19, "isotope": "79Br", "quadrupole_coupling_size_MHz": 304, "highest_NQR_line_MHz": 153}, "Br2": {"Vzz_1e21_V_per_m2": 39.6, "asymmetry": 0.06, "isotope": "79Br", "quadrupole_coupling_size_MHz": 296, "highest_NQR_line_MHz": 148}, "Br3": {"Vzz_1e21_V_per_m2": 28.6, "asymmetry": 0.55, "isotope": "79Br", "quadrupole_coupling_size_MHz": 214, "highest_NQR_line_MHz": 112}}}, "structure": {"cell": {"a": 11.702, "b": 7.785, "c": 12.678, "beta": 131.48}, "sites": [["Ag", "4i", 0.1562, 0, 0.1066], ["Hg", "4i", 0.0343, 0, 0.8337], ["In", "4i", 0.2914, 0, 0.7046], ["Br", "4i", 0.2563, 0, 0.4873], ["Br", "4i", 0.5746, 0, 0.9097], ["Br", "8j", 0.3504, 0.2546, 0.2912]], "relaxed_in": "r²SCAN+rVV10", "starting_structure": "a calculated one from the Alexandria database"}, "ground_state": {"method": "r²SCAN+rVV10", "program": "dft", "energy_above_hull_meV_per_atom": 78, "magnetic_order": "none"}, "notes_on_the_results": {"notes": ["The remaining notes are on the crystal's structure and ground state.", "The crystal's relaxation moved far from the starting structure."]}, "run_times": {"this_property": ["r²SCAN+rVV10 single point with electric field gradients (14 atoms, 96 k-points): 56 s on 4 vCPUs (Intel Xeon)."]}}